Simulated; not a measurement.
{"material": "I4₁md NbP(001) on I4/m Ta₄N₅(001)", "family": "joints between two conductors", "design": {"substrate": "Ta4N5", "film": "NbP", "fit": 1}, "method": "One abrupt interface between two stoichiometric slabs in vacuum, at 0 K, with the film strained to the substrate. Indices are on the axes of each space group's standard setting. Each crystal was relaxed beforehand in r²SCAN+rVV10 in VASP. The learned potential PET-MAD ranked its faces and endings, and with D3 chose the arrangement, and but for magnetic metals and some other magnets set the film's thinning and inner displacements and each slab's far face, which DFT holds as they are. On earlier builds of our DFT code (PAW, 480 eV, dipole correction), r²SCAN+rVV10 first relaxed up to 6 Å on each side of the interface, and the same atoms of each slab alone, for up to three pairs of endings. The reported pair is the one that then had the highest work of separation less the cost of its two cuts, which is the potential's less what the bare slabs gain in DFT. The (001) of NbP is cut with its metal outermost. Wherever its bare slab's outer plane isn't yet wholly of P, the method starts that slab again with its outer bilayer slid and turned over, so that each Nb lies over an atom of P in the next bilayer, and each P over one of Nb. The film is then joined to the substrate again. PET-MAD, with D3, tries 48 placings of the two relaxed slabs as rigid bodies, and r²SCAN+rVV10 relaxes the best. That cell ends 0.32 J/m² above the first, so the first is reported. In the reported joined cell, NbP's outer plane is still wholly of Nb. The other bare slab is the search's own, and may not be its lowest.", "check_against_measurements": {"summary": "The works were compared with published values for 30 pairs. The 6 pairs of solid elements, whose values rest on estimated surface energies, were 0.27 J/m² off (root mean square), but the 24 of a metal on a carbide, nitride or boride, mostly measured as liquid drops and then raised by 28% (the median by which the solid metals' calculated surface energies exceed their liquids' measured surface tensions), were 1.3 J/m² too high on average, and their differences hardly beat predicting none (1.15 against 1.26 J/m²). The work functions of 41 faces, nearly all of elements, were 0.31 eV off, and 0.11 eV too low on average. Works between other compounds, and the distance, are unchecked. About a fifth of the library was added after this comparison: most of its magnets, ordered alloys and semimetals, every crystal of over 24 atoms, and those with Pr, Nd or a noble gas.", "properties": {"work of separation": {"bar": "missed, with an error in a change of 1.18 J/m², against a bar of 0.45 and 1.44 for predicting no change", "least_change_taken_as_resolved": "1.45 J/m²"}, "contact potential": {"bar": "missed, with an error in a change of 0.41 eV, against a bar of 0.30 and 0.82 for predicting no change", "least_change_taken_as_resolved": "0.45 eV"}}}, "warnings": ["Nothing tests how far the two crystals would react in time, or whether this interface could be grown. Other faces, endings or oxygen contents can give very different values."], "caution": "Some of these results are doubtful; see the notes after them.", "substrate": {"formula": "Ta4N5", "space_group": "I4/m", "lattice_lengths_A": [6.849, 6.849, 4.263], "face": "(001)", "cells_in_the_ending": 1, "outer_planes_before_relaxing": "Ta₄N₅, Ta₄N₅ at 2.1 Å", "on_the_relaxed_bare_face": "each element's outermost atom lies at a depth of 0.0 Å for N and 0.4 Å for Ta", "bare_work_function_eV": 2.8}, "film": {"formula": "NbP", "space_group": "I4_1md", "lattice_lengths_A": [3.334, 3.334, 11.399], "face": "(001)", "cells_in_the_ending": 1, "outer_planes_before_relaxing": "Nb, P at 0.9 Å, Nb at 2.8 Å", "on_the_relaxed_bare_face": "each element's outermost atom lies at a depth of 0.0 Å for P and 0.8 Å for Nb", "note": "The lattice lengths are the unstrained crystal's, and the bare levels the strained film's.", "bare_work_function_eV": 4.55}, "fit": "4 cells of NbP(001) on 1 of Ta₄N₅(001), with [100] along [100], in 46.9 Å² and 94 atoms; the film is strained by +2.7% and +2.7% in the plane and −2.4% along its normal", "values": {"work_of_separation_J_per_m2": 1.72, "shortest_distance_across_A": 2.26, "contact_potential_eV": 1.76}, "standard_errors": {}, "definitions": {"work_of_separation_J_per_m2": "The energy to part the interface into two relaxed slabs, with the film still strained.", "shortest_distance_across_A": "The shortest distance between an atom of the substrate and one of the film.", "contact_potential_eV": "The film's work function less the substrate's, on the bare faces that join."}, "search": ["the learned potential PET-MAD, with D3's dispersion, relaxed 32 placings, and has a work of separation of 2.88 J/m² for this one, against its own bare slabs", "Ta₄N₅ ends, before relaxing and in one cell of its face, in Ta₄N₅, Ta₄N₅ at 2.1 Å", "NbP ends, before relaxing and in one cell of its face, in Nb, P at 0.9 Å, Nb at 2.8 Å"], "other_endings": [], "bonding": "shortest distance across 2.26 Å (Nb–N, the film's atom first); contacts within 1.17 times their covalent radii and 0.7 Å of both atoms' shortest: Nb–N 8.5 per nm² at 2.26–2.37 Å, Nb–Ta 12.8 per nm² at 2.70–3.06 Å, P–Ta 4.3 per nm² at 2.76–3.21 Å", "structure": {"cell_A": [[6.849, 0.0, 0.0], [0.0, 6.849, 0.0], [0.0, 0.0, 38.4]], "symbols": "Ta Ta Ta Ta N N N N N Ta Ta Ta Ta N N N N N Ta Ta Ta Ta N N N N N Ta Ta Ta Ta N N N N N Ta Ta Ta Ta N N N N N Ta Ta Ta Ta N N N N N P Nb P Nb P Nb P Nb P Nb P Nb P Nb P Nb P Nb P Nb P Nb P Nb P Nb P Nb P Nb P Nb P Nb P Nb P Nb P Nb", "substrate_atoms": 54, "positions_from_the_learned_potential_A": [[1.39, 4.2, 7.08], [5.46, 2.64, 7.07], [2.64, 1.39, 7.07], [4.21, 5.46, 7.07], [3.42, 3.42, 6.74], [6.18, 4.69, 6.84], [0.68, 2.15, 6.84], [2.16, 6.17, 6.84], [4.69, 0.67, 6.84], [4.91, 0.68, 9.04], [1.93, 6.16, 9.04], [6.17, 4.91, 9.04], [0.68, 1.93, 9.04], [6.85, 6.84, 9.1], [2.79, 1.37, 9.05], [4.06, 5.47, 9.05], [5.47, 2.79, 9.05], [1.37, 4.06, 9.05], [1.48, 4.15, 11.18], [5.36, 2.69, 11.18], [2.69, 1.48, 11.18], [4.15, 5.36, 11.18], [3.42, 3.42, 11.2], [6.21, 4.72, 11.19], [0.64, 2.13, 11.19], [2.12, 6.22, 11.19], [4.72, 0.63, 11.19], [4.92, 0.74, 13.33], [1.93, 6.14, 13.32], [6.14, 4.9, 13.31], [0.7, 1.94, 13.34], [6.85, 6.85, 13.31], [2.78, 1.31, 13.33], [4.06, 5.56, 13.25], [5.53, 2.79, 13.32], [1.32, 4.05, 13.31], [1.47, 4.11, 15.45], [5.42, 2.73, 15.5], [2.69, 1.5, 15.47], [4.11, 5.32, 15.35], [3.43, 3.4, 15.39], [6.22, 4.77, 15.4], [0.65, 2.11, 15.56], [2.09, 6.22, 15.41], [4.73, 0.66, 15.43], [4.77, 0.86, 17.52], [2.02, 6.0, 17.47], [5.99, 5.0, 17.45], [0.75, 1.98, 17.81], [6.8, 0.04, 17.62], [2.74, 1.3, 17.68], [4.07, 5.57, 17.43], [5.59, 2.87, 17.63], [1.39, 4.07, 17.67], [4.47, 5.39, 31.66], [6.18, 3.68, 30.84], [4.47, 0.26, 28.91], [6.18, 5.4, 27.99], [2.75, 0.26, 26.12], [4.46, 5.4, 25.22], [2.74, 5.4, 23.35], [4.44, 3.69, 22.45], [4.39, 5.39, 20.55], [6.09, 3.6, 19.82], [1.05, 5.39, 31.66], [2.76, 3.68, 30.84], [1.04, 0.26, 28.91], [2.76, 5.4, 27.99], [6.17, 0.26, 26.12], [1.03, 5.4, 25.22], [6.17, 5.39, 23.34], [1.04, 3.67, 22.45], [1.05, 5.37, 20.61], [2.6, 3.78, 19.62], [4.47, 1.97, 31.66], [6.18, 0.26, 30.84], [4.47, 3.69, 28.91], [6.18, 1.97, 27.99], [2.75, 3.69, 26.12], [4.46, 1.97, 25.22], [2.75, 1.97, 23.35], [4.46, 0.26, 22.45], [4.42, 1.98, 20.58], [6.23, 0.19, 19.85], [1.05, 1.97, 31.66], [2.76, 0.26, 30.84], [1.04, 3.69, 28.91], [2.76, 1.97, 27.99], [6.17, 3.69, 26.12], [1.03, 1.97, 25.22], [6.16, 1.97, 23.34], [1.04, 0.28, 22.45], [1.02, 2.0, 20.53], [2.74, 0.37, 19.8]], "relaxed_positions_A": [[1.39, 4.2, 7.08], [5.46, 2.64, 7.07], [2.64, 1.39, 7.07], [4.21, 5.46, 7.07], [3.42, 3.42, 6.74], [6.18, 4.69, 6.84], [0.68, 2.15, 6.84], [2.16, 6.17, 6.84], [4.69, 0.67, 6.84], [4.91, 0.68, 9.04], [1.93, 6.16, 9.04], [6.17, 4.91, 9.04], [0.68, 1.93, 9.04], [6.85, 6.84, 9.1], [2.79, 1.37, 9.05], [4.06, 5.47, 9.05], [5.47, 2.79, 9.05], [1.37, 4.06, 9.05], [1.48, 4.15, 11.18], [5.36, 2.69, 11.18], [2.69, 1.48, 11.18], [4.15, 5.36, 11.18], [3.42, 3.42, 11.2], [6.21, 4.72, 11.19], [0.64, 2.13, 11.19], [2.12, 6.22, 11.19], [4.72, 0.63, 11.19], [4.91, 0.74, 13.38], [1.93, 6.13, 13.37], [6.13, 4.89, 13.36], [0.74, 1.95, 13.39], [6.84, 6.85, 13.33], [2.8, 1.31, 13.3], [4.06, 5.56, 13.25], [5.53, 2.79, 13.29], [1.32, 4.05, 13.29], [1.46, 4.11, 15.45], [5.45, 2.72, 15.43], [2.69, 1.49, 15.46], [4.1, 5.33, 15.38], [3.43, 3.4, 15.41], [6.23, 4.77, 15.44], [0.63, 2.08, 15.58], [2.1, 6.22, 15.45], [4.74, 0.65, 15.47], [4.8, 0.9, 17.6], [1.94, 6.06, 17.53], [5.96, 4.98, 17.46], [0.75, 1.95, 17.84], [6.78, -0.01, 17.62], [2.76, 1.29, 17.67], [4.05, 5.54, 17.45], [5.58, 2.86, 17.64], [1.41, 4.07, 17.67], [4.51, 5.37, 31.76], [6.22, 3.66, 30.93], [4.5, 0.24, 29.0], [6.22, 5.38, 28.08], [2.79, 0.24, 26.21], [4.5, 5.38, 25.31], [2.78, 5.38, 23.43], [4.49, 3.67, 22.52], [4.44, 5.37, 20.61], [6.13, 3.58, 19.83], [1.08, 5.37, 31.76], [2.8, 3.66, 30.93], [1.08, 0.24, 29.0], [2.79, 5.38, 28.08], [6.21, 0.24, 26.21], [1.07, 5.38, 25.31], [6.21, 5.38, 23.43], [1.08, 3.66, 22.51], [1.12, 5.33, 20.62], [2.67, 3.75, 19.52], [4.51, 1.95, 31.76], [6.22, 0.24, 30.93], [4.5, 3.66, 29.0], [6.22, 1.95, 28.08], [2.79, 3.67, 26.21], [4.5, 1.95, 25.31], [2.79, 1.95, 23.42], [4.49, 0.23, 22.51], [4.49, 1.95, 20.62], [6.27, 0.17, 19.86], [1.08, 1.95, 31.76], [2.8, 0.24, 30.93], [1.08, 3.66, 29.0], [2.79, 1.95, 28.08], [6.21, 3.67, 26.21], [1.07, 1.95, 25.31], [6.21, 1.96, 23.42], [1.08, 0.25, 22.49], [1.07, 2.0, 20.59], [2.79, 0.35, 19.83]], "largest_force_eV_per_A": 0.056}, "notes_on_the_results": {"warnings": ["Alone, the slab of NbP has rearranged, moving an atom of Nb by 2.0 Å. Its bare levels are that slab's, and the work is measured against it.", "The new slab is one more start, and not a search of the face's reconstructions, and the second joined cell is one more placing. A lower joined cell would have a higher work, and could have another line-up and dipole. The comparison with measurements had each search's own bare slabs and joined cell, so it doesn't test a work that is found this way."]}, "run_times": ["structure search with the learned potential PET-MAD and D3 (94 atoms): 151 s on 16 vCPUs (AMD EPYC).", "r²SCAN+rVV10 relaxation of a slab in our DFT code, 3 runs (40 to 94 atoms): 33 to 181 s each on 16 vCPUs (AMD EPYC, Intel Xeon).", "r²SCAN+rVV10 single point of a slab in our DFT code, 3 runs (40 to 94 atoms): 28 to 173 s each on 16 vCPUs (AMD EPYC, Intel Xeon).", "r²SCAN+rVV10 single point of a slab in our DFT code, 2 runs (94 atoms): 176 to 481 s each on 16 vCPUs (AMD EPYC).", "r²SCAN+rVV10 single point of a slab in our DFT code, 3 runs (40 to 54 atoms): 58 to 141 s each on 8 vCPUs (AMD EPYC, Intel Xeon).", "r²SCAN+rVV10 relaxation of a slab in our DFT code, 2 runs (40 to 94 atoms): 44 to 432 s each on 8 vCPUs (AMD EPYC).", "search of a film's placings with the learned potential PET-MAD and D3 (94 atoms): 74 s on 16 vCPUs (AMD EPYC)."]}